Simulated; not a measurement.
{"formula": "CoAuGe2", "space_group": "R-3m", "property": "electric field gradients and quadrupole couplings", "method": {"name": "r²SCAN", "program": "dft", "known_error": "These runs use the DFT code's usual PAW data, as the ground state did."}, "notes": ["The gradients are for atoms at rest. Vzz is the tensor's principal value of largest size. A coupling is the size of eQVzz/h, for the isotope's tabulated quadrupole moment Q (Stone, IAEA, INDC(NDS)-0833, 2021).", "Spin–orbit coupling is left out, which can move the gradients at and beside Au. In our tests it moved some heavy elements' by next to nothing, and Bi's in Bi₂Se₃ by over half.", "The gradients are those of the magnetic state, whose order, uneven filling of the orbitals or slight distortion can give a site a gradient or an asymmetry that the structure's symmetry forbids. Where it makes a site's atoms differ, the largest is given. An NQR line leaves out the hyperfine field of that order, which would split it.", "The remaining notes are on the crystal's structure and ground state.", "r²SCAN puts the magnetic metals Cr, Fe and Co too low in energy beside many of their compounds, so one that has been made can seem unstable, most of all where that element is among its competing phases.", "r²SCAN can give a metal moments that are too large, or that the real one lacks, and can choose the wrong order."], "caution": "Some of these results are doubtful; see the notes after them.", "structure": {"cell": {"a": 2.974, "c": 25.179}, "sites": [["Co", "3a", 0, 0, 0], ["Au", "3b", 0, 0, 0.5], ["Ge", "6c", 0, 0, 0.4008]], "relaxed_in": "r²SCAN", "starting_structure": "a calculated one from the Alexandria database"}, "values": {"sites": {"Co": {"Vzz_1e21_V_per_m2": -3.56, "asymmetry": 0.0, "isotope": "59Co", "quadrupole_coupling_size_MHz": 36.2, "highest_NQR_line_MHz": 7.75}, "Au": {"Vzz_1e21_V_per_m2": -27.8, "asymmetry": 0.0, "Vzz_axis": "along c (towards a neighbouring Ge)", "isotope": "197Au", "quadrupole_coupling_size_MHz": 368, "highest_NQR_line_MHz": 184}, "Ge": {"Vzz_1e21_V_per_m2": -17.2, "asymmetry": 0.0, "isotope": "73Ge", "quadrupole_coupling_size_MHz": 81.3, "highest_NQR_line_MHz": 13.6}}}, "ground_state": {"method": "r²SCAN", "program": "dft", "energy_above_hull_meV_per_atom": 144, "magnetic_order": "antiferromagnetic"}, "notes_on_the_results": {"notes": ["By Löwdin's projections in the DFT code, Au's d orbitals hold 9.66 electrons, and dxy + dx²−y² − (dxz + dyz)/2 − dz² is +0.17, with z along the axis of Vzz. These counts move charge from anions to cations, so they compare only between sites with like neighbours, and to about 0.03 electron. A positive imbalance makes Vzz more positive, but uneven p orbitals, which aren't counted, often outweigh it.", "The gradient at Au is less sure than the known error says. Those of linear gold(I) were 11 to 38% too small, and those of square-planar gold(III) up to 1.9 mm/s off, most of all where the measured one is near zero.", "At Co and Ge, a coarser mesh of k-points may change the gradient by up to a quarter, or by 0.04 × 10²¹ V/m² where it is small."]}, "run_times": {"this_property": ["r²SCAN single point with electric field gradients (8 atoms, 3,136 k-points, spin-polarised): 46 s on 16 vCPUs (Intel Xeon).", "r²SCAN single point with electric field gradients on a coarser k-mesh as a check (8 atoms, 1,728 k-points, spin-polarised): 5.0 min on 4 vCPUs (Intel Xeon).", "r²SCAN single point (8 atoms, 1,728 k-points, spin-polarised): 33 s on 16 vCPUs (AMD EPYC).", "Together these used 41 vCPU-minutes."]}}